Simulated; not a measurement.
{"formula": "Cu(O2)F3", "space_group": "P2/m", "property": "orbital make-up of the electronic states", "method": {"name": "r²SCAN+rVV10, with Löwdin's projections of the states", "program": "our DFT code", "known_error": "In our tests on 61 crystals, our DFT code and VASP agreed within 0.05 eV on a centre and 1 point on a share nine times in ten, but another choice of orbitals often changes a share by 10 to 60% of itself, and typically moves a centre by 0.1 eV, or by 0.3 for an early metal's d and 0.7 for a metal's p."}, "notes": ["Our DFT code projects the states on free atoms' orbitals, made orthogonal by Löwdin's method, and our own script averages over energy, so counts and shares are approximate.", "A shell's centre is the mean energy of the middle 80% of its filled states, over all its element's atoms, and its marks are the means around their 10% and 90% points. Its count includes its share of the bonds, so a formally empty shell has one too.", "What a shell has below the lowest energy that is counted, as in the 2s bands of N, O and F, is left out, so its count can be short.", "Energies are from the valence-band top, and states are counted down to −12 eV. A shell may have gaps between its marks, so its centre is a mean and needn't be a level. Weight in a distant band can pull a mark far out, and the centre too.", "The shares of the highest filled and the lowest empty state are means over any states that are degenerate with them. Those within 0.3 eV can differ, since a flatter band nearby can outweigh that state.", "The rest of the states lies in shells that aren't named, such as most elements' outer s, or in no orbital, as between the atoms. Most metals' empty p shells aren't projected on, so their neighbours' counts and shares take in part of that weight.", "The remaining notes are on the crystal's structure and ground state.", "Without a U, the gap in r²SCAN+rVV10 of a compound with moments on an open d shell can be several times too narrow.", "r²SCAN+rVV10 can choose the wrong magnetic order, or give one to a crystal that really has none."], "values": {"filled_shells": {"Cu 3d": {"electrons_per_atom": 8.7, "centre_eV": -4.39, "lower_mark_eV": -6.7, "upper_mark_eV": -2.1}, "O 2p": {"electrons_per_atom": 3.7, "centre_eV": -4.93, "lower_mark_eV": -7.5, "upper_mark_eV": -0.1}, "F 2p": {"electrons_per_atom": 5.6, "centre_eV": -3.7, "lower_mark_eV": -6.3, "upper_mark_eV": -2.0}}, "shares_within_0.3_eV_of_the_valence_band_top_percent": {"O 2p": 91, "Cu 3d": 5, "F 2p": 3, "the rest": 1}, "shares_within_0.3_eV_of_the_conduction_band_bottom_percent": {"Cu 3d": 54, "F 2p": 36, "O 2p": 7, "the rest": 2}, "shares_of_the_highest_filled_state_percent": {"O 2p": 98, "F 2p": 2}, "shares_of_the_lowest_empty_state_percent": {"Cu 3d": 62, "F 2p": 34, "the rest": 3}}, "structure": {"cell": {"a": 3.765, "b": 2.898, "c": 6.65, "beta": 96.1}, "sites": [["Cu", "1a", 0, 0, 0], ["O", "2m", 0.3454, 0, 0.5116], ["F", "1d", 0.5, 0, 0], ["F", "2n", 0.0374, 0.5, 0.1875]], "relaxed_in": "r²SCAN+rVV10", "starting_structure": "a calculated one from the Alexandria database"}, "ground_state": {"method": "r²SCAN+rVV10", "program": "our DFT code", "energy_above_hull_meV_per_atom": 26, "magnetic_order": "antiferromagnetic"}, "notes_on_the_results": {"notes": ["The remaining notes are on the crystal's structure and ground state.", "The crystal's relaxation began in space group P-1 with 6 atoms in the primitive cell, and ended within 0.03 Å of the higher symmetry of space group P2/m."]}, "run_times": {"this_property": ["Our DFT code, r²SCAN+rVV10 single point with density of states (12 atoms, 7×7×7 k-mesh, 13×13×13 k-mesh for the density of states, spin-polarised): 74 s on 16 vCPUs (AMD EPYC)."]}}